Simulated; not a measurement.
{"formula": "RbCuMoCl6", "space_group": "C2", "property": "electric field gradients and quadrupole couplings", "method": {"name": "r²SCAN+U+rVV10 (U = 2.7 eV on Mo)", "program": "dft", "known_error": "In our tests on 74 crystals, none a known magnet or with a U, 83 quadrupole couplings lay typically 10% from the measured ones, but small ones can be far off, and in four salts with nearly degenerate d orbitals Fe's Mössbauer splittings were mostly 1.6 to 3 times too large."}, "notes": ["The gradients are for atoms at rest. Vzz is the tensor's principal value of largest size. A coupling is the size of eQVzz/h, for the isotope's tabulated quadrupole moment Q (Stone, IAEA, INDC(NDS)-0833, 2021). A site's number counts its element's sites in the structure's order.", "The gradients are those of the magnetic state, whose order, uneven filling of the orbitals or slight distortion can give a site a gradient or an asymmetry that the structure's symmetry forbids. Where it makes a site's atoms differ, the largest is given. An NQR line leaves out the hyperfine field of that order, which would split it.", "The remaining notes are on the crystal's structure and ground state.", "r²SCAN binds monovalent Cu in halides too weakly against divalent Cu and the metal, by 0.3 to 0.5 eV for each Cu atom in our tests against measurement. So it makes the real CuCl, CuBr and CuI unstable, and halides with less Cu too stable.", "r²SCAN+U+rVV10 can choose the wrong magnetic order, or give one to a crystal that really has none."], "caution": "The crystal's structure or ground state is in some doubt; see the notes after the results.", "structure": {"cell": {"a": 6.512, "b": 10.592, "c": 7.324, "beta": 93.1}, "sites": [["Rb", "2a", 0, 0, 0], ["Cu", "2b", 0, 0.311, 0.5], ["Mo", "2b", 0, 0.6484, 0.5], ["Cl", "4c", 0.1345, 0.4686, 0.6902], ["Cl", "4c", 0.1696, 0.7958, 0.714], ["Cl", "4c", 0.1815, 0.1583, 0.6683]], "relaxed_in": "r²SCAN+U+rVV10 (U = 2.7 eV on Mo)", "starting_structure": "a calculated one from the Alexandria database"}, "values": {"sites": {"Rb": {"Vzz_1e21_V_per_m2": -3.69, "asymmetry": 0.1, "isotope": "87Rb", "quadrupole_coupling_size_MHz": 11.9, "highest_NQR_line_MHz": 5.96}, "Cu": {"Vzz_1e21_V_per_m2": -16.7, "asymmetry": 0.01, "Vzz_axis": "at 86° to its shortest bond (to Cl)", "isotope": "63Cu", "quadrupole_coupling_size_MHz": 88.9, "highest_NQR_line_MHz": 44.5}, "Mo": {"Vzz_1e21_V_per_m2": 2.49, "asymmetry": 0.0, "isotope": "95Mo", "quadrupole_coupling_size_MHz": 1.33, "highest_NQR_line_MHz": 0.398}, "Cl1": {"Vzz_1e21_V_per_m2": -11.8, "asymmetry": 0.44, "isotope": "35Cl", "quadrupole_coupling_size_MHz": 23.3, "highest_NQR_line_MHz": 12.0}, "Cl2": {"Vzz_1e21_V_per_m2": 10.5, "asymmetry": 0.39, "isotope": "35Cl", "quadrupole_coupling_size_MHz": 20.8, "highest_NQR_line_MHz": 10.7}, "Cl3": {"Vzz_1e21_V_per_m2": -13.4, "asymmetry": 0.51, "isotope": "35Cl", "quadrupole_coupling_size_MHz": 26.5, "highest_NQR_line_MHz": 13.8}}}, "ground_state": {"method": "r²SCAN+U+rVV10", "program": "dft", "energy_above_hull_meV_per_atom": 40, "magnetic_order": "antiferromagnetic"}, "notes_on_the_results": {"notes": ["By Löwdin's projections, Cu's d orbitals hold 9.42 electrons, and dxy + dx²−y² − (dxz + dyz)/2 − dz² is −0.54, with z along the axis of Vzz. These counts move charge from anions to cations, so they compare only between sites with like neighbours, and to about 0.03 electron. A positive imbalance makes Vzz more positive, but uneven p orbitals, which aren't counted, often outweigh it.", "The remaining notes are on the crystal's structure and ground state.", "The crystal's relaxation began in space group P312 with 9 atoms in the primitive cell, and didn't keep that symmetry.", "The gap in r²SCAN+U+rVV10 may be too narrow, but a U on Mo or W can also open a gap in a crystal that is really a metal."]}, "run_times": {"this_property": ["r²SCAN+U+rVV10 single point with electric field gradients (18 atoms, 84 k-points, spin-polarised): 47 s on 16 vCPUs (Intel Xeon).", "r²SCAN+U+rVV10 single point (18 atoms, 84 k-points, spin-polarised): 64 s on 16 vCPUs (Intel Xeon).", "Together these used 30 vCPU-minutes."]}}